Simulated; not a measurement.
{"step": "OH* → H* + O*", "face": "PtSi(011)", "about": "Part of a network of reactions for the thermal atomic layer deposition of PtSi on itself. The slab was cut from the crystal at rev-vdW-DF2's lattice (a = 5.657, b = 3.626, c = 5.967 Å), and is 8.2 Å thick, with its lowest 50% of atoms held and Si outermost. In rev-vdW-DF2 it had the lowest surface energy of 37 endings of 9 low-index faces that aren't polar, each in its smallest cell, at chemical potentials midway between those of the film's equilibria with its two neighbouring solids. In rev-vdW-DF2's tests of this slab with Cl, CO and an adatom, a finer k-mesh than the energies' moved an energy of adsorption by up to 0.02 eV (1.4%), and more held layers by 0.11 eV (9.7%), where the percentages are of those energies' mean size.", "method": "Plane-wave PAW DFT in our DFT code. rev-vdW-DF2 made the structures and vibrations, from starts that learned potentials proposed, and r²SCAN+rVV10, optB88-vdW and RPBE are single points on those structures. optB88-vdW is close kin to rev-vdW-DF2, so their agreement shows little, and RPBE has no dispersion, so it binds large fragments too weakly. A star marks what is adsorbed. Each fragment is alone in its cell on a clean face, where a film that grows is crowded and rough. Energies are electronic, with no zero-point energy unless they say so. The slab is Pt48Si48, with its lowest 48 atoms held, in a cell of 1.58 nm² by 22.5 Å, with a dipole correction. Its k-mesh is 2×2 shifted for structures and 2×2 shifted for energies, which are extrapolated from a Gaussian smearing of 0.2 eV. Each energy had a search for lower electronic states. rev-vdW-DF2's also tested for a magnet, and the other methods have spin only where it found one. Wavenumbers are with the slab held still, so by the reduced mass the stretch of a bond to one of its atoms is too low, by up to about half where that atom is much the lighter. Reactants and products are each at their lowest found, and apart, from runs that aren't among those timed here. Atoms count as bonded within 1.22 times the sum of their covalent radii plus 0.1 Å, and hollows of different stacking aren't told apart.", "search": "The learned potential PET-MAD began 18 scans and 40 guesses with the bonds half made, and refined the lowest, which it also tried at 24 other places. Another learned potential climbed from 32 copies of the lowest tops. DFT tried 2 of the lowest paths, and a lower one may exist. Moves between sites and conformers are taken to be faster than the step. One calculator jumped between all these structures, which is the likely cause of any warning on its trajectory's energy.", "known_errors": ["Against 15 barriers of small molecules on Ru, Rh, Ir and NiAl, derived from measurements (three are those of functionals that match molecular beams, one of them RPBE), the mean absolute error was 0.41 eV (46% of the mean size) in rev-vdW-DF2, 0.50 (55%) in r²SCAN+rVV10, 0.35 (39%) in optB88-vdW and 0.16 (18%) in RPBE. On average rev-vdW-DF2 put the 7 from the gas 0.56 eV (77%) too low, the 5 splittings on the surface 0.29 eV (31%) too low and the 3 recombinations 0.28 eV (22%) too high. In rev-vdW-DF2, 29 differences between them of over 0.2 eV (0.87 on average) were 58% off, and 86% had the right sign. So rev-vdW-DF2 missed our pass mark (0.2 eV and 25%, with differences under 50% off and 85% right in sign). RPBE met it. Trends between faces are barely tested. No measured case had a halogen, a precursor or a large ligand, or was on Mo or a silicide.", "A random 162 steps were searched again on PET-MAD alone, about three times as hard and from another seed. In rev-vdW-DF2 its top was over 0.1 eV lower (about 14% of a typical barrier) in 24, and that much higher in 11. Only 10 of the lower ones were converged saddles that lead to the products, and those were at most 0.5 eV lower.", "As a test of the program alone, VASP made r²SCAN+rVV10 single points on the same structures for 1099 steps of smaller fragments without spin. Its barriers differed from our DFT code's by a mean 0.004 eV (0.6% of their mean size), and by at most 0.03."], "outcome": "The top is a saddle that was converged on DFT's forces, with a negative curvature along its mode. DFT relaxations from its two sides gave the structures before and after it. Those could stop at 0.05 eV/Å, so either may be a shelf and no true minimum.", "top_above_the_reactants_eV": {"rev-vdW-DF2": 1.55, "r²SCAN+rVV10": 1.69, "optB88-vdW": 1.56, "RPBE": 1.61, "range": "0.14 eV, 9% of their mean size (0.14 eV without RPBE)"}, "reaction_energy_eV": {"rev-vdW-DF2": 0.42, "r²SCAN+rVV10": 0.37, "optB88-vdW": 0.32, "RPBE": 0.47, "range": "0.15 eV, 38% of their mean size (0.10 eV without RPBE)", "signs": "agree"}, "rates": {"about": "By transition-state theory, at kT/h over the highest in free energy of the top and the two sides, with no tunnelling, diffusion or count of equivalent paths. Where two fragments meet, a constant is per site, and is to be multiplied by both coverages. The adsorbate's atoms vibrate harmonically on a rigid slab, with imaginary modes and those under 50 cm⁻¹ raised to that, which understates the entropy of what is loosely bound.", "°C": [200, 300, 400], "forward": {"rev-vdW-DF2_zero_point_change_to_the_top_eV": -0.14, "rev-vdW-DF2_prefactor_over_the_top_at_300_°C_per_s": "1.8e+12", "log10_rate_constant_per_s": {"rev-vdW-DF2": [-2.8, -0.2, 1.7], "r²SCAN+rVV10": [-4.3, -1.4, 0.6], "optB88-vdW": [-2.9, -0.3, 1.6], "RPBE": [-3.5, -0.7, 1.2], "range": [1.5, 1.2, 1.1], "range_without_RPBE": [1.5, 1.2, 1.1]}}, "backward": {"rev-vdW-DF2_zero_point_change_to_the_top_eV": -0.07, "rev-vdW-DF2_prefactor_over_the_top_at_300_°C_per_s": "1.2e+13", "log10_rate_constant_per_s": {"rev-vdW-DF2": [1.7, 3.7, 5.2], "r²SCAN+rVV10": [-0.3, 2.0, 3.7], "optB88-vdW": [0.6, 2.8, 4.4], "RPBE": [1.7, 3.7, 5.1], "range": [2.0, 1.7, 1.5], "range_without_RPBE": [2.0, 1.7, 1.5]}}}, "in_rev-vdW-DF2": {"apart": {"OH*": "O to 1 Si", "H*": "H to 1 Si", "O*": "O to 2 Si"}, "along_the_path": {"before": {"eV_against_the_top_on_the_structures_mesh": -1.56, "parting_O1–H2_Å": 0.97, "bonded": "O to 1 Si"}, "top": {"eV_against_the_top_on_the_structures_mesh": 0.0, "parting_O1–H2_Å": 1.67, "bonded": "O to 1 Si; H to 1 Pt"}, "after": {"eV_against_the_top_on_the_structures_mesh": -0.15, "parting_O1–H2_Å": 2.64, "bonded": "O to 1 Si; H to 1 Pt"}}, "at_the_top": {"bonds_to_the_slab_Å": {"O1–Si(s)": [1.58], "H2–Pt(s)": [1.69]}, "bader_charge_e": -1.16, "bader_charges_e": {"O1": -1.32, "H2": 0.17}, "work_function_eV": {"clean": 5.07, "with_it": 5.42}, "d_band_centre_of_the_bonded_atoms_when_clean_eV": -3.27, "largest_move_of_a_slab_atom_Å": 0.12, "wavenumbers_cm-1": "473i 142 365 667 826 1367", "structure_Å": "O1 0.00 0.00 1.48; H2 0.13 1.38 0.54; Si(s) 0.38 -0.58 0.06; Pt(s) 0.53 1.80 -1.04"}}, "notes_on_the_results": {"doubts": ["O* moves an atom of the slab by 1.6 Å, so it doesn't simply lie on the face as that was cut."]}, "run_times": ["a search for a fragment's poses with the learned potential PET-MAD (98 atoms): 187 s on 16 vCPUs (AMD EPYC).", "a search for a step's saddles with the learned potential PET-MAD (98 atoms): 455 s on 16 vCPUs (AMD EPYC).", "rev-vdW-DF2 search for a saddle and its ends in our DFT code, with the learned potential PET-MAD choosing the steps (98 atoms): 1,059 s on 16 vCPUs (AMD EPYC).", "rev-vdW-DF2 relaxation of a slab in our DFT code (96 atoms): 43 s on 16 vCPUs (AMD EPYC).", "rev-vdW-DF2 single point on a slab in our DFT code, with a search for lower electronic states, 3 runs (96 to 98 atoms): 43 to 934 s each on 16 vCPUs (AMD EPYC, Intel Xeon).", "r²SCAN+rVV10 single point on a slab in our DFT code, with a search for lower electronic states, 2 runs (96 to 98 atoms): 158 to 204 s each on 16 vCPUs (AMD EPYC).", "optB88-vdW single point on a slab in our DFT code, with a search for lower electronic states, 2 runs (96 to 98 atoms): 54 to 79 s each on 16 vCPUs (AMD EPYC, Intel Xeon).", "RPBE single point on a slab in our DFT code, with a search for lower electronic states, 2 runs (96 to 98 atoms): 36 to 61 s each on 16 vCPUs (AMD EPYC).", "searches for saddles and their ends with a learned potential, and not DFT (98 atoms): 6 s on one shared H100.", "rev-vdW-DF2 force constants of an adsorbate by finite differences in our DFT code (98 atoms): 415 s on 16 vCPUs (Intel Xeon)."]}